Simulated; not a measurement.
{"formula": "C8H2O4Br4", "space_group": "C2/m", "property": "orbital make-up of the electronic states", "method": {"name": "r²SCAN+rVV10, with Löwdin's projections of the states", "program": "our DFT code", "known_error": "In our tests on 61 crystals, our DFT code and VASP agreed within 0.05 eV on a centre and 1 point on a share nine times in ten, but another choice of orbitals often changes a share by 10 to 60% of itself, and typically moves a centre by 0.1 eV, or by 0.3 for an early metal's d and 0.7 for a metal's p."}, "notes": ["Our DFT code projects the states on free atoms' orbitals, made orthogonal by Löwdin's method, and our own script averages over energy, so counts and shares are approximate.", "A shell's centre is the mean energy of the middle 80% of its filled states, over all its element's atoms, and its marks are the means around their 10% and 90% points. Its count includes its share of the bonds, so a formally empty shell has one too.", "Energies are from the valence-band top, and states are counted down to −12 eV. A shell may have gaps between its marks, so its centre is a mean and needn't be a level. Weight in a distant band can pull a mark far out, and the centre too.", "The shares of the highest filled and the lowest empty state are means over any states that are degenerate with them. Those within 0.3 eV can differ, since a flatter band nearby can outweigh that state.", "The rest of the states lies in shells that aren't named, such as most elements' outer s, or in no orbital, as between the atoms.", "These states are calculated without spin–orbit coupling, which would split Br 4p.", "The remaining notes are on the crystal's structure and ground state.", "In a crystal of molecules, the gap in r²SCAN+rVV10 was typically 35 to 45% narrower than by G₀W₀ in our tests."], "caution": "Some of these results are doubtful; see the notes after them.", "structure": {"cell": {"a": 8.073, "b": 11.233, "c": 6.554, "beta": 100.17}, "sites": [["C", "4i", 0.1306, 0, 0.1692], ["C", "4i", 0.2904, 0, 0.3258], ["C", "8j", 0.0643, 0.1077, 0.0863], ["H", "4i", 0.3925, 0, 0.6076], ["O", "4i", 0.275, 0, 0.5212], ["O", "4i", 0.4237, 0, 0.2617], ["Br", "8j", 0.1464, 0.2493, 0.2198]], "relaxed_in": "r²SCAN+rVV10", "starting_structure": "a measured one from the Crystallography Open Database"}, "values": {"filled_shells": {"C 2p": {"electrons_per_atom": 2.3, "centre_eV": -5.39, "lower_mark_eV": -9.2, "upper_mark_eV": -1.2}, "H 1s": {"electrons_per_atom": 0.4, "centre_eV": -8.74, "lower_mark_eV": -10.9, "upper_mark_eV": -4.2}, "O 2p": {"electrons_per_atom": 4.6, "centre_eV": -4.56, "lower_mark_eV": -8.9, "upper_mark_eV": -1.7}, "Br 4p": {"electrons_per_atom": 5.0, "centre_eV": -2.3, "lower_mark_eV": -5.6, "upper_mark_eV": -0.6}}, "shares_within_0.3_eV_of_the_valence_band_top_percent": {"Br 4p": 60, "C 2p": 39, "the rest": 1}, "shares_within_0.3_eV_of_the_conduction_band_bottom_percent": {"C 2p": 66, "Br 4p": 14, "O 2p": 5, "H 1s": 1, "the rest": 14}, "shares_of_the_highest_filled_state_percent": {"Br 4p": 71, "C 2p": 29}, "shares_of_the_lowest_empty_state_percent": {"C 2p": 86, "Br 4p": 4, "O 2p": 2, "H 1s": 1, "the rest": 7}}, "ground_state": {"method": "r²SCAN+rVV10", "program": "our DFT code", "energy_above_hull_meV_per_atom": 213, "magnetic_order": "none"}, "notes_on_the_results": {"notes": ["What a shell has below the lowest energy that is counted, as in the 2s bands of N, O and F, is left out, so its count can be short. That limit may run through a band here, so the marks and centres of H 1s may depend on it.", "The remaining notes are on the crystal's structure and ground state.", "The crystal's relaxation moved far from the starting structure.", "Its cell's b ends 9% longer than in the measured structure from which it began, which is beyond the usual error."]}, "run_times": {"this_property": ["Our DFT code, r²SCAN+rVV10 single point with density of states (18 atoms, 4×4×4 k-mesh, 9×9×9 k-mesh for the density of states): 30 s on 16 vCPUs (AMD EPYC)."]}}